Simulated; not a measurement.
{"step": "cyclo[C(CH2CH3)(SiI3)CHCHCHCH]* → (EtCp)* + SiI3*", "abbreviations": {"EtCp": "ethylcyclopentadienyl, C7H9"}, "face": "NiSi(111)", "about": "Part of a network of reactions for the thermal atomic layer deposition of NiSi on itself. The slab was cut from the crystal at rev-vdW-DF2's lattice (a = 5.156, b = 3.364, c = 5.600 Å), and is 8.2 Å thick, with its lowest 57% of atoms held and Ni and Si outermost. In rev-vdW-DF2 it had the lowest surface energy, by only 1 to 3%, of 39 endings of 9 low-index faces that aren't polar, each in its smallest cell, at chemical potentials midway between those of the film's equilibria with its two neighbouring solids. In rev-vdW-DF2's tests of this slab with Cl, CO and an adatom, a finer k-mesh than the energies' moved an energy of adsorption by up to 0.01 eV (0.8%), a wider cell (where the site was the same) by 0.009 eV (0.7%), and more held layers by 0.03 eV (2.3%), where the percentages are of those energies' mean size.", "method": "Plane-wave PAW DFT in our DFT code. rev-vdW-DF2 made the structures and vibrations, from starts that learned potentials proposed, and r²SCAN+rVV10, optB88-vdW and RPBE are single points on those structures. optB88-vdW is close kin to rev-vdW-DF2, so their agreement shows little, and RPBE has no dispersion, so it binds large fragments too weakly. A star marks what is adsorbed. Each fragment is alone in its cell on a clean face, where a film that grows is crowded and rough. Energies are electronic, with no zero-point energy unless they say so. The slab is Ni56Si64, with its lowest 68 atoms held, in a cell of 1.54 nm² by 27.5 Å, with a dipole correction. Its k-mesh is 2×2 shifted for structures and 3×3 shifted for energies, which are extrapolated from a Gaussian smearing of 0.2 eV. Each energy had a search for lower electronic states. rev-vdW-DF2's also tested for a magnet, and the other methods have spin only where it found one. Wavenumbers are with the slab held still, so by the reduced mass the stretch of a bond to one of its atoms is too low, by up to about half where that atom is much the lighter. Reactants and products are each at their lowest found, and apart, from runs that aren't among those timed here. For a metal complex that any cycle doses, a whole silane, H2, O2, O3 and N2O, that is only among the forms in which it lands from the gas. Free molecules and solids were relaxed in rev-vdW-DF2 too, in cells and meshes of their own, and each method has one cutoff for them and the slab. Atoms count as bonded within 1.22 times the sum of their covalent radii plus 0.1 Å, and hollows of different stacking aren't told apart.", "search": "The learned potential PET-MAD began 18 scans and 40 guesses with the bonds half made, and refined the lowest, which it also tried at 24 other places. Another learned potential climbed from 32 copies of the lowest tops. DFT tried 2 of the lowest paths, and a lower one may exist. Moves between sites and conformers are taken to be faster than the step. One calculator jumped between all these structures, which is the likely cause of any warning on its trajectory's energy.", "known_errors": ["Against 15 barriers of small molecules on Ru, Rh, Ir and NiAl, derived from measurements (three are those of functionals that match molecular beams, one of them RPBE), the mean absolute error was 0.41 eV (46% of the mean size) in rev-vdW-DF2, 0.50 (55%) in r²SCAN+rVV10, 0.35 (39%) in optB88-vdW and 0.16 (18%) in RPBE. On average rev-vdW-DF2 put the 7 from the gas 0.56 eV (77%) too low, the 5 splittings on the surface 0.29 eV (31%) too low and the 3 recombinations 0.28 eV (22%) too high. In rev-vdW-DF2, 29 differences between them of over 0.2 eV (0.87 on average) were 58% off, and 86% had the right sign. So rev-vdW-DF2 missed our pass mark (0.2 eV and 25%, with differences under 50% off and 85% right in sign). RPBE met it. Trends between faces are barely tested. No measured case had a halogen, a precursor or a large ligand, or was on Mo or a silicide.", "A random 162 steps were searched again on PET-MAD alone, about three times as hard and from another seed. In rev-vdW-DF2 its top was over 0.1 eV lower (about 14% of a typical barrier) in 24, and that much higher in 11. Only 10 of the lower ones were converged saddles that lead to the products, and those were at most 0.5 eV lower.", "As a test of the program alone, VASP made r²SCAN+rVV10 single points on the same structures for 1099 steps of smaller fragments without spin. Its barriers differed from our DFT code's by a mean 0.004 eV (0.6% of their mean size), and by at most 0.03."], "outcome": "The top is a saddle that was converged on DFT's forces, with a negative curvature along its mode. DFT relaxations from its two sides gave the structures before and after it. Those could stop at 0.05 eV/Å, so either may be a shelf and no true minimum. The saddle's mode hardly changes the reacting C–Si distance, so it's mainly another motion, such as a turn, a slide or an approach to the slab.", "top_above_the_reactants_eV": {"rev-vdW-DF2": 0.76, "r²SCAN+rVV10": 0.91, "optB88-vdW": 0.66, "RPBE": 0.94, "range": "0.28 eV, 34% of their mean size (0.25 eV without RPBE)"}, "top_above_the_free_molecule_eV": {"rev-vdW-DF2": -1.12, "r²SCAN+rVV10": -1.23, "optB88-vdW": -1.2, "RPBE": 0.82, "range": "2.05 eV, 188% of their mean size (0.11 eV without RPBE)", "signs": "differ, but only by RPBE's"}, "reaction_energy_eV": {"rev-vdW-DF2": -1.69, "r²SCAN+rVV10": -1.79, "optB88-vdW": -1.67, "RPBE": -1.34, "range": "0.45 eV, 28% of their mean size (0.12 eV without RPBE)", "signs": "agree"}, "rates": {"about": "By transition-state theory, at kT/h over the highest in free energy of the top and the two sides, with no tunnelling, diffusion or count of equivalent paths. Where two fragments meet, a constant is per site, and is to be multiplied by both coverages. The adsorbate's atoms vibrate harmonically on a rigid slab, with imaginary modes and those under 50 cm⁻¹ raised to that, which understates the entropy of what is loosely bound.", "°C": [200, 300, 400], "forward": {"rev-vdW-DF2_zero_point_change_to_the_top_eV": -0.03, "rev-vdW-DF2_prefactor_over_the_top_at_300_°C_per_s": "3.4e+13", "log10_rate_constant_per_s": {"rev-vdW-DF2": [5.6, 7.1, 8.1], "r²SCAN+rVV10": [4.0, 5.7, 6.9], "optB88-vdW": [6.7, 8.0, 8.8], "RPBE": [3.7, 5.5, 6.7], "range": [3.0, 2.5, 2.1], "range_without_RPBE": [2.7, 2.3, 1.9]}}, "backward": {"rev-vdW-DF2_zero_point_change_to_the_top_eV": -0.01, "rev-vdW-DF2_prefactor_over_the_top_at_300_°C_per_s": "2.5e+12", "log10_rate_constant_per_s": {"rev-vdW-DF2": [-13.6, -9.0, -5.8], "r²SCAN+rVV10": [-16.3, -11.3, -7.7], "optB88-vdW": [-12.3, -8.0, -5.0], "RPBE": [-11.8, -7.6, -4.6], "range": [4.5, 3.7, 3.1], "range_without_RPBE": [4.0, 3.3, 2.7]}}, "from_the_gas": {"about": "Of an ideal gas that is trapped at every collision, and then either leaves or takes this step, on 15 sites a nm².", "collisions_per_site_and_s_at_10_Pa": [3600.0, 3300.0, 3000.0], "log10_chance_per_collision": {"rev-vdW-DF2": [0.0, 0.0, 0.0], "r²SCAN+rVV10": [0.0, 0.0, 0.0], "optB88-vdW": [0.0, 0.0, 0.0], "RPBE": [-16.4, -14.8, -13.6], "range": [16.4, 14.8, 13.6], "range_without_RPBE": [0.0, 0.0, 0.0]}}}, "in_rev-vdW-DF2": {"apart": {"cyclo[C(CH2CH3)(SiI3)CHCHCHCH]*": "C to 1 Si (×3); C to 1 Ni", "(EtCp)*": "C to 1 Si (×3)", "SiI3*": "Si to 1 Ni; I to 1 Si"}, "along_the_path": {"before": {"eV_against_the_top_on_the_structures_mesh": -0.21, "parting_C8–Si9_Å": 1.93, "bonded": "I to 1 Si; C to 1 Si (×2)"}, "top": {"eV_against_the_top_on_the_structures_mesh": 0.0, "parting_C8–Si9_Å": 2.01, "bonded": "I to 1 Si; C to 1 Si (×2)"}, "after": {"eV_against_the_top_on_the_structures_mesh": -0.95, "parting_C8–Si9_Å": 2.97, "bonded": "I to 1 Si; C to 1 Si (×3)"}}, "at_the_top": {"bonds_to_the_slab_Å": {"I11–Si(s)": [2.59], "C13–Si(s)": [1.96], "C15–Si(s)": [1.95]}, "own_bonds_Å": {"C1–C5": 1.53, "C5–C8": 1.56, "C8–Si9": 2.01, "Si9–I10": 2.52, "Si9–I12": 2.51, "C8–C13": 1.56, "C13–C15": 1.54, "C15–C17": 1.49, "C8–C19": 1.47, "C17–C19": 1.37}, "bader_charge_e": -1.44, "bader_charges_e": {"C1": 0.02, "C5": 0.02, "C8": -0.47, "Si9": 1.26, "I10": -0.41, "I11": -0.35, "I12": -0.41, "C13": -0.59, "C15": -0.58, "C17": -0.08, "C19": -0.03}, "work_function_eV": {"clean": 4.92, "with_it": 4.92}, "largest_move_of_a_slab_atom_Å": 0.3, "wavenumbers_cm-1": "24i 13 22 37 41 46 58 75 81 90 97 108 178 192 210 216 264 294 331 356 368 412 461 575 619 654 727 772 789 804 899 905 938 981 1003 1018 1054 1061 1086 1112 1140 1178 1205 1266 1312 1336 1356 1411 1433 1446 1462 2862 2896 2915 2923 2926 2986 3001 3081 3113", "structure_Å": "C1 0.00 0.00 3.10; H2 0.74 0.43 2.40; H3 0.03 -1.09 2.98; H4 0.32 0.23 4.13; C5 -1.41 0.51 2.82; H6 -2.10 0.03 3.54; H7 -1.75 0.13 1.84; C8 -1.58 2.05 2.81; Si9 -2.96 2.30 4.24; I10 -3.76 4.68 4.45; I11 -5.03 0.51 2.51; I12 -1.96 1.58 6.43; C13 -2.24 2.79 1.60; H14 -3.33 2.91 1.72; C15 -1.55 4.17 1.54; H16 -2.15 4.94 2.06; C17 -0.28 3.96 2.28; H18 0.49 4.73 2.39; C19 -0.36 2.84 3.06; H20 0.39 2.53 3.79; Si(s) -4.66 -0.04 0.01; Si(s) -2.09 2.01 -0.19; Si(s) -1.49 4.94 -0.25"}}, "notes": ["cyclo[C(CH2CH3)(SiI3)CHCHCHCH]* is taken as it lands from the gas, with no full bond from its Si to the slab. A form with one may be much lower, and may be the one in which it lands on another face.", "Whatever has over nine atoms other than H is in a wider cell than the rest. Each energy is taken against its own cell's clean slab.", "Past the top further bonds part, to give (EtCp)* + SiI2* + I*, so the path doesn't end at the equation's products, and any backward rate follows only from detailed balance."], "run_times": ["a search for a fragment's poses with the learned potential PET-MAD (140 atoms): 1,397 s on 16 vCPUs (AMD EPYC).", "a search for a step's saddles with the learned potential PET-MAD (140 atoms): 3,137 s on 16 vCPUs (AMD EPYC).", "rev-vdW-DF2 search for a saddle and its ends in our DFT code, with the learned potential PET-MAD choosing the steps, 2 runs (140 atoms): 1,297 to 1,532 s each on 16 vCPUs (AMD EPYC).", "rev-vdW-DF2 relaxation of a slab in our DFT code (120 atoms): 55 s on 16 vCPUs (AMD EPYC).", "rev-vdW-DF2 single point on a slab in our DFT code, with a search for lower electronic states, 3 runs (120 to 140 atoms): 36 to 940 s each on 16 vCPUs (AMD EPYC).", "r²SCAN+rVV10 single point on a slab in our DFT code, with a search for lower electronic states, 2 runs (120 to 140 atoms): 214 to 267 s each on 16 vCPUs (AMD EPYC).", "optB88-vdW single point on a slab in our DFT code, with a search for lower electronic states, 2 runs (120 to 140 atoms): 69 to 97 s each on 16 vCPUs (AMD EPYC).", "RPBE single point on a slab in our DFT code, with a search for lower electronic states, 2 runs (120 to 140 atoms): 54 to 70 s each on 16 vCPUs (AMD EPYC).", "searches for saddles and their ends with a learned potential, and not DFT (140 atoms): 34 s on one shared H100.", "rev-vdW-DF2 force constants of an adsorbate by finite differences in our DFT code, 4 runs (140 atoms): 1,028 to 4,650 s each on 16 vCPUs (AMD EPYC, Intel Xeon)."]}